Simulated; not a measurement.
{"fragment": "CH3C(N)NCH2", "formula": "C3H5N2", "face": "Cu(111)", "about": "Part of a network of reactions for the thermal atomic layer deposition of Cu on itself. The slab was cut from the crystal at rev-vdW-DF2's lattice (a = 3.608 Å), and is 6.2 Å thick, with its lowest 50% of atoms held. In rev-vdW-DF2's tests of this slab with Cl, CO and an adatom, a finer k-mesh than the energies' moved an energy of adsorption by up to 0.02 eV (1.4%), a wider cell (where the site was the same) by 0.03 eV (2.2%), and more held layers by 0.04 eV (3.0%), where the percentages are of those energies' mean size.", "method": "Plane-wave PAW DFT. rev-vdW-DF2 made the structures and vibrations, from starts that learned potentials proposed, and r²SCAN+rVV10, optB88-vdW and RPBE are single points on those structures. optB88-vdW is close kin to rev-vdW-DF2, so their agreement shows little, and RPBE has no dispersion, so it binds large fragments too weakly. A star marks what is adsorbed. Each fragment is alone in its cell on a clean face, where a film that grows is crowded and rough. Energies are electronic, with no zero-point energy unless they say so. The slab is Cu64, with its lowest 32 atoms held, in a cell of 0.90 nm² by 22.5 Å, with a dipole correction. Its k-mesh is 2×2 shifted for structures and 4×4 shifted for energies, which are extrapolated from a Gaussian smearing of 0.2 eV. Each energy had a search for lower electronic states. rev-vdW-DF2's also tested for a magnet, and the other methods have spin only where it found one. Free molecules and solids were relaxed in rev-vdW-DF2 too, in cells and meshes of their own, and each method has one cutoff for them and the slab. Atoms count as bonded within 1.22 times the sum of their covalent radii plus 0.1 Å, and hollows of different stacking aren't told apart. Wavenumbers are with the slab held still, so by the reduced mass the stretch of a bond to one of its atoms is too low, by up to about half where that atom is much the lighter.", "search": "The learned potential PET-MAD relaxed 112 starts, which were made by docking it at random sites. It then tried 96 changes to the lowest. Another learned potential relaxed 144 more starts. DFT relaxed 5 of the proposed structures.", "known_errors": ["Against 9 binding energies of H, O and small molecules on Ru, Rh and Ir, derived from measurements, the mean absolute error was 0.33 eV (29% of the mean size) in rev-vdW-DF2, 0.49 (43%) in r²SCAN+rVV10, 0.33 (29%) in optB88-vdW and 0.29 (25%) in RPBE. In rev-vdW-DF2, all of them were too strong. RPBE's error is mostly that of NH₃ and two alkanes, which it binds too weakly or not at all. In rev-vdW-DF2, 7 differences between them of over 0.2 eV (0.61 on average) were 25% off, and 100% had the right sign. So rev-vdW-DF2 missed our pass mark (0.2 eV and 25%, with differences under 50% off and 85% right in sign). Trends between faces are barely tested. No measured case had a halogen, a precursor or a large ligand, or was on Mo or a compound.", "A random 75 early fragments were searched again, about three times as hard and from another seed. In rev-vdW-DF2 that found a state over 0.1 eV lower (3% of a mean formation energy) in 6 of them, by at most 0.8 eV. The larger ones among them had had about 50 to 65 starts on PET-MAD, where later ones have 112."], "formation_energy_eV": {"reaction": "3 CH4(g) + 2 NH3(g) → CH3C(N)NCH2* + 6.5 H2(g)", "rev-vdW-DF2": 4.55, "r²SCAN+rVV10": 4.85, "optB88-vdW": 4.42, "RPBE": 6.2, "range": "1.78 eV, 36% of their mean size (0.43 eV without RPBE)", "signs": "agree"}, "in_rev-vdW-DF2": {"bonded": "N to 1 Cu; N to 3 Cu", "bonds_to_the_slab_Å": {"N4–Cu(s)": [2.1], "N10–Cu(s)": [1.93, 1.96, 2.06]}, "own_bonds_Å": {"C1–N4": 1.29, "N4–C5": 1.43, "C5–C6": 1.5, "C5–N10": 1.3}, "bader_charge_e": -0.61, "bader_charges_e": {"C1": 0.61, "N4": -1.13, "C5": 0.9, "C6": 0.02, "N10": -1.21}, "work_function_eV": {"clean": 5.02, "with_it": 3.73}, "d_band_centre_of_the_bonded_atoms_when_clean_eV": -2.44, "largest_move_of_a_slab_atom_Å": 0.18, "wavenumbers_cm-1": "34 65 108 178 203 231 251 286 337 414 548 602 662 777 935 969 998 1112 1188 1341 1386 1420 1424 1465 1557 2928 2986 3000 3048 3108", "poses_and_their_eV_above_it_on_the_structures_mesh": [["N to 1 Cu; N to 3 Cu", 0.0], ["N to 1 Cu; N to 3 Cu", 0.04], ["N to 3 Cu", 0.07], ["C to 1 Cu (×2); N to 1 Cu; N to 3 Cu", 0.13], ["C to 1 Cu (×2); N to 1 Cu; N to 3 Cu", 0.14]], "structure_Å": "C1 0.00 0.00 3.15; H2 0.24 -0.38 4.15; H3 -0.15 1.07 3.01; N4 -0.12 -0.77 2.12; C5 0.10 -2.18 2.21; C6 0.82 -2.75 3.39; H7 1.08 -3.79 3.18; H8 1.74 -2.18 3.61; H9 0.19 -2.72 4.29; N10 -0.40 -2.92 1.26; Cu(s) -0.32 -0.08 0.15; Cu(s) -0.31 -4.55 0.18; Cu(s) -1.69 -2.27 -0.03; Cu(s) 1.06 -2.30 -0.05"}, "run_times": ["a search for a fragment's poses with the learned potential PET-MAD (74 atoms): 506 s on 16 vCPUs (AMD EPYC).", "relaxations with a learned potential, and not DFT (74 atoms): 17 s on one shared H100.", "rev-vdW-DF2 relaxation of a slab, 6 runs (64 to 74 atoms): 33 to 301 s each on 16 vCPUs (AMD EPYC, Intel Xeon).", "rev-vdW-DF2 single point on a slab, with a search for lower electronic states, 3 runs (64 to 74 atoms): 61 to 857 s each on 16 vCPUs (AMD EPYC, Intel Xeon).", "r²SCAN+rVV10 single point on a slab, with a search for lower electronic states, 2 runs (64 to 74 atoms): 156 to 210 s each on 16 vCPUs (AMD EPYC).", "optB88-vdW single point on a slab, with a search for lower electronic states, 2 runs (64 to 74 atoms): 51 to 86 s each on 16 vCPUs (AMD EPYC).", "RPBE single point on a slab, with a search for lower electronic states, 2 runs (64 to 74 atoms): 42 to 126 s each on 16 vCPUs (AMD EPYC, Intel Xeon).", "rev-vdW-DF2 force constants of an adsorbate by finite differences in the DFT code, 2 runs (74 atoms): 417 to 1,092 s each on 16 vCPUs (Intel Xeon)."]}